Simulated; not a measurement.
{"material": "amorphous SiO₂/largely crystalline HfO₂ with an oxide layer of 75% Na and 25% Sn", "family": "dipole layers between amorphous silica and largely crystalline hafnia", "design": {"dopant": "Sn", "codopant": "Na", "share": 75}, "added_cations_1e14_per_cm2": {"Na": 5.44, "Sn": 1.81}, "method": "Learned potentials made this structure. NEP89 quenched the two films, and PET-MAD relaxed them, and then, with every mass set to 25 u, melted the middle of the stack at 5000 K, held it at 3200 K for 4.5 ps, cooled it to 1400 K in 9 ps and then to 100 K, and relaxed it. r²SCAN at 500 eV (PAW, Γ point, dipole correction) then relaxed it for up to 12 steps, towards 0.12 eV/Å. Atoms tagged 0 stayed where the potentials put them, and those tagged 2 moved as one body. The undoped stacks' and crystalline oxides' values were calculated beforehand in the DFT code, with the same PAW files. A threshold shift is the vacuum step of a blank, which is the same stack with a layer of HfO₂, less this stack's.", "check_against_measurements": "This method missed its check: for six elements, differences between mean shifts were 0.32 V off, where 0.25 was allowed and predicting no change gives 0.44. That supports a large change's direction, and not its size. The other quantities are unchecked. No measured shift was compared for Na. No measured shift was compared for Sn.", "limits": "There is no silicon channel, gate metal or fixed charge, and the layer was put at the interface by hand. The potentials have no explicit long-range electrostatics. PET-MAD's energies favour large dipoles more than r²SCAN's do, so it probably exaggerates differences between layers. The slab's free faces can set its gap. The melt's height is fixed by an assumed volume for each oxide, which the added thickness mostly repeats.", "note": "This is one small glass. Its step scatters from glass to glass by 0.6 to 1.2 V, depending on the layer, so only the mean of many is a prediction. A state's shares are as the DFT code divides it among the atoms, and another division would give other shares.", "zero_of_the_shifts": "The blank only adds HfO₂ to HfO₂, which should shift nothing, yet its vacuum step lies 0.26 ± 0.05 V from that of the stack with no layer, for an unknown cause. So the zero of these shifts is unsure by about that much, and those from the blank were mostly more negative than the measured ones.", "threshold_shift_of_all_cells_V": {"mean": -1.238, "standard_error": 0.077, "cells": 121, "mean_from_the_stack_with_no_layer": -0.966}, "r2SCAN": {"vacuum_step_hafnia_less_silica_eV": 0.192, "slab_gap_eV": 3.156, "highest_filled_state_shares": {"O": 0.95, "Si": 0.0, "Hf": 0.05, "Na": 0.0, "Sn": 0.0}, "lowest_empty_state_shares": {"O": 0.58, "Si": 0.04, "Hf": 0.05, "Na": 0.04, "Sn": 0.3}, "threshold_shift_V": -1.837, "largest_force_left_eV_per_angstrom": 0.125, "dopants": {"Na": {"effective_coordination_number": 3.95, "oxygen_bond_angstrom": 2.346, "share_of_its_oxygens_on_Si": 0.79, "share_of_its_oxygens_on_Hf": 0.53}, "Sn": {"effective_coordination_number": 4.88, "oxygen_bond_angstrom": 2.025, "share_of_its_oxygens_on_Si": 0.44, "share_of_its_oxygens_on_Hf": 0.67}}, "Si_O_Si_bridges": 41, "oxygens_on_one_Si": 14, "O_O_bonds": 0}, "structure_from_the_learned_potentials": {"cell_angstrom": [10.5, 10.5, 29.0], "elements": "O O O O O O Si Si Si O O O Si O Si Si Si Si O O O O O Si O O O Si O O Si O O O Si O O O Si O O Si O O O O O Si Si O Si O O O O O Si O O Si O Si O Si Si Si O O Si O O O O Hf Hf O Hf Hf O O Hf O O O Hf O O O O O O O Hf O Hf O O O O O Hf Hf O O O Hf Hf Hf O Hf O Hf O O O Hf O Hf O O O O O Hf O O O O O Hf O O Hf O Hf O O O Hf O O Hf Hf O O Na O Sn Na Sn Na Na Na O O O Na O O", "tags": "110011000000110100011000011101011011011011000001000010111000010101010111122221121222212121222121212221222112111121121212212111122212111111112212111111111111111", "positions_angstrom": [[2.367, 4.862, 15.434], [2.509, 4.641, 10.192], [2.245, 6.961, 6.228], [9.739, 0.756, 5.442], [9.76, 9.766, 12.553], [6.798, 10.238, 10.631], [4.377, 3.445, 7.01], [8.325, 4.834, 6.79], [2.793, 5.748, 7.157], [3.972, 4.904, 6.378], [1.731, 2.239, 9.08], [9.006, 8.667, 5.769], [6.485, 9.744, 15.986], [5.792, 5.798, 15.844], [6.05, 4.673, 9.018], [3.346, 0.048, 11.815], [5.438, 9.182, 6.846], [8.047, 7.608, 6.567], [8.058, 1.578, 7.213], [3.905, 3.71, 13.515], [3.355, 6.957, 11.088], [2.16, 9.079, 7.979], [0.265, 2.458, 7.018], [9.608, 6.411, 8.801], [4.755, 3.789, 8.57], [7.392, 4.099, 9.921], [2.811, 6.835, 13.696], [0.515, 9.539, 11.651], [3.973, 8.956, 6.171], [8.016, 6.065, 13.583], [6.451, 1.424, 7.09], [8.655, 4.01, 12.132], [1.769, 2.361, 14.49], [10.213, 9.863, 7.649], [8.889, 4.386, 10.602], [10.345, 3.634, 10.233], [1.187, 9.284, 5.571], [5.241, 5.674, 10.002], [2.741, 2.589, 13.229], [9.506, 5.06, 7.903], [9.275, 5.971, 10.32], [2.308, 6.484, 15.248], [5.422, 9.258, 8.489], [1.712, 4.614, 7.628], [3.032, 2.526, 6.896], [6.487, 8.022, 6.44], [5.645, 2.652, 6.378], [3.588, 5.859, 9.946], [9.346, 2.083, 6.352], [3.34, 6.514, 8.469], [2.411, 8.58, 6.443], [6.914, 4.845, 7.637], [3.602, 9.099, 12.584], [8.411, 7.38, 8.176], [0.182, 9.483, 10.035], [1.744, 0.108, 11.635], [1.482, 3.343, 10.368], [0.404, 7.352, 8.572], [8.251, 6.157, 5.853], [1.647, 2.975, 7.651], [6.047, 0.08, 6.286], [2.75, 7.7, 12.358], [5.942, 1.275, 8.623], [8.588, 4.527, 13.672], [10.173, 9.781, 6.028], [5.611, 10.457, 9.616], [8.738, 3.546, 5.868], [4.183, 0.158, 10.44], [0.667, 8.96, 8.593], [5.488, 2.619, 15.598], [1.2, 8.083, 12.057], [7.408, 0.423, 15.382], [6.223, 8.552, 14.869], [2.04, 4.46, 22.026], [9.037, 4.454, 22.032], [0.288, 0.318, 21.734], [0.293, 7.043, 23.127], [7.442, 8.545, 19.339], [5.814, 9.703, 19.905], [7.291, 5.569, 21.747], [7.422, 2.346, 16.124], [7.291, 0.32, 21.741], [5.542, 5.9, 23.558], [0.272, 3.04, 21.543], [3.789, 1.79, 23.127], [1.248, 7.387, 18.222], [2.038, 0.65, 23.544], [4.188, 4.504, 17.43], [5.537, 3.088, 23.512], [3.964, 1.737, 18.792], [2.048, 8.343, 23.49], [3.807, 8.292, 21.539], [0.284, 1.792, 23.126], [8.665, 6.008, 16.548], [3.798, 7.045, 23.127], [8.92, 4.342, 19.855], [9.044, 8.341, 23.504], [7.555, 3.657, 17.715], [2.044, 5.904, 23.55], [2.031, 3.09, 23.493], [5.543, 9.705, 22.023], [0.156, 0.105, 19.085], [9.04, 0.645, 23.552], [3.792, 0.32, 21.732], [5.548, 8.342, 23.502], [7.441, 2.594, 19.464], [4.954, 0.127, 18.328], [5.543, 4.454, 22.035], [4.059, 8.567, 18.284], [3.869, 3.636, 19.26], [2.007, 4.121, 19.912], [4.702, 6.589, 17.657], [5.534, 0.645, 23.55], [0.174, 4.251, 17.508], [1.857, 9.727, 19.878], [7.287, 1.791, 23.134], [9.483, 2.212, 15.89], [9.039, 9.704, 22.025], [1.864, 2.839, 11.851], [9.046, 5.898, 23.556], [3.797, 3.041, 21.546], [5.736, 3.962, 19.888], [3.795, 5.567, 21.742], [0.454, 3.471, 15.675], [1.131, 1.719, 18.48], [3.667, 6.132, 19.236], [9.273, 1.777, 19.447], [9.03, 3.088, 23.51], [7.285, 3.038, 21.549], [2.041, 9.709, 22.019], [8.948, 9.704, 19.913], [0.289, 5.566, 21.741], [2.631, 7.863, 19.445], [7.586, 3.538, 14.436], [0.277, 3.299, 19.242], [9.024, 7.292, 18.767], [8.908, 8.284, 15.386], [6.951, 9.103, 17.43], [10.155, 7.714, 17.026], [6.5, 6.672, 18.69], [0.287, 8.291, 21.541], [7.295, 7.045, 23.134], [8.117, 5.524, 18.38], [7.297, 8.29, 21.544], [5.006, 10.342, 16.331], [3.869, 9.041, 14.963], [3.462, 7.137, 16.138], [4.401, 4.22, 15.455], [7.521, 9.512, 12.649], [7.414, 6.945, 15.259], [5.868, 2.473, 13.217], [9.677, 10.476, 15.182], [8.658, 0.081, 9.439], [10.083, 4.569, 14.291], [6.65, 1.306, 18.144], [10.336, 9.676, 17.39], [10.063, 7.364, 13.588], [0.865, 7.125, 15.445], [3.701, 1.25, 12.854]]}, "structure_after_r2SCAN": {"cell_angstrom": [10.5, 10.5, 29.0], "elements": "O O O O O O Si Si Si O O O Si O Si Si Si Si O O O O O Si O O O Si O O Si O O O Si O O O Si O O Si O O O O O Si Si O Si O O O O O Si O O Si O Si O Si Si Si O O Si O O O O Hf Hf O Hf Hf O O Hf O O O Hf O O O O O O O Hf O Hf O O O O O Hf Hf O O O Hf Hf Hf O Hf O Hf O O O Hf O Hf O O O O O Hf O O O O O Hf O O Hf O Hf O O O Hf O O Hf Hf O O Na O Sn Na Sn Na Na Na O O O Na O O", "tags": "110011000000110100011000011101011011011011000001000010111000010101010111122221121222212121222121212221222112111121121212212111122212111111112212111111111111111", "positions_angstrom": [[2.344, 4.916, 15.367], [2.517, 4.649, 10.19], [2.245, 6.961, 6.228], [9.739, 0.756, 5.442], [9.782, 10.168, 12.363], [6.852, 10.257, 10.636], [4.377, 3.445, 7.01], [8.325, 4.834, 6.79], [2.793, 5.748, 7.157], [3.972, 4.904, 6.378], [1.731, 2.239, 9.08], [9.006, 8.667, 5.769], [6.485, 9.855, 15.668], [5.775, 5.942, 15.549], [6.05, 4.673, 9.018], [3.405, 0.095, 11.779], [5.438, 9.182, 6.846], [8.047, 7.608, 6.567], [8.058, 1.578, 7.213], [3.874, 3.782, 13.399], [3.269, 7.05, 10.989], [2.16, 9.079, 7.979], [0.265, 2.458, 7.018], [9.608, 6.411, 8.801], [4.755, 3.789, 8.57], [7.395, 4.108, 9.912], [2.813, 6.786, 13.548], [0.56, 9.684, 11.611], [3.973, 8.956, 6.171], [8.048, 6.023, 13.34], [6.451, 1.424, 7.09], [8.755, 3.897, 12.07], [1.777, 2.375, 14.466], [10.213, 9.863, 7.649], [8.911, 4.368, 10.566], [10.355, 3.624, 10.142], [1.187, 9.284, 5.571], [5.229, 5.671, 10.006], [2.732, 2.63, 13.203], [9.506, 5.06, 7.903], [9.299, 5.96, 10.32], [2.292, 6.524, 15.115], [5.422, 9.258, 8.489], [1.712, 4.614, 7.628], [3.032, 2.526, 6.896], [6.487, 8.022, 6.44], [5.645, 2.652, 6.378], [3.578, 5.878, 9.947], [9.346, 2.083, 6.352], [3.34, 6.514, 8.469], [2.411, 8.58, 6.443], [6.914, 4.845, 7.637], [3.614, 9.141, 12.544], [8.411, 7.38, 8.176], [0.218, 9.494, 10.021], [1.826, 0.182, 11.512], [1.486, 3.35, 10.353], [0.404, 7.352, 8.572], [8.251, 6.157, 5.853], [1.647, 2.975, 7.651], [6.047, 0.08, 6.286], [2.734, 7.767, 12.307], [5.942, 1.275, 8.623], [8.61, 4.494, 13.587], [10.173, 9.781, 6.028], [5.675, 10.453, 9.608], [8.738, 3.546, 5.868], [4.261, 0.199, 10.429], [0.667, 8.96, 8.593], [5.404, 2.72, 15.508], [1.176, 8.234, 12.116], [7.356, 0.542, 15.0], [6.175, 8.66, 14.572], [2.079, 4.682, 21.719], [9.076, 4.676, 21.725], [0.327, 0.54, 21.428], [0.332, 7.265, 22.82], [7.495, 8.701, 19.049], [5.87, 9.875, 19.594], [7.33, 5.791, 21.44], [7.351, 2.407, 15.97], [7.33, 0.542, 21.434], [5.582, 6.121, 23.252], [0.312, 3.262, 21.236], [3.828, 2.012, 22.82], [1.221, 7.7, 17.842], [2.077, 0.872, 23.237], [4.25, 4.695, 17.266], [5.576, 3.31, 23.205], [3.932, 1.847, 18.507], [2.087, 8.565, 23.184], [3.846, 8.514, 21.232], [0.323, 2.013, 22.819], [8.658, 6.24, 16.186], [3.837, 7.267, 22.82], [8.924, 4.52, 19.594], [9.083, 8.562, 23.197], [7.53, 3.839, 17.452], [2.083, 6.125, 23.243], [2.071, 3.312, 23.186], [5.582, 9.927, 21.716], [0.128, 0.366, 18.634], [9.079, 0.867, 23.245], [3.832, 0.542, 21.426], [5.587, 8.563, 23.195], [7.455, 2.802, 19.202], [4.971, 0.266, 18.037], [5.582, 4.676, 21.728], [4.056, 8.809, 17.961], [3.889, 3.717, 19.02], [2.034, 4.288, 19.587], [4.743, 6.756, 17.465], [5.574, 0.867, 23.243], [-0.102, 4.593, 17.349], [1.816, 10.041, 19.498], [7.326, 2.013, 22.827], [9.4, 2.274, 15.782], [9.078, 9.926, 21.718], [1.825, 2.851, 11.837], [9.085, 6.12, 23.249], [3.836, 3.263, 21.239], [5.75, 4.107, 19.602], [3.834, 5.789, 21.435], [0.444, 3.426, 15.727], [0.984, 2.107, 17.816], [3.611, 6.434, 18.983], [9.32, 1.982, 19.175], [9.07, 3.31, 23.203], [7.324, 3.26, 21.242], [2.08, 9.931, 21.712], [9.012, 9.898, 19.556], [0.329, 5.788, 21.434], [2.572, 8.147, 19.09], [7.512, 3.574, 14.29], [0.255, 3.537, 19.001], [9.086, 7.483, 18.424], [8.878, 8.432, 14.911], [6.999, 9.238, 17.104], [10.103, 7.943, 16.654], [6.59, 6.811, 18.403], [0.326, 8.513, 21.234], [7.335, 7.267, 22.827], [8.261, 5.673, 18.022], [7.336, 8.511, 21.237], [5.037, 10.502, 16.043], [3.753, 9.175, 14.91], [3.452, 7.219, 15.964], [4.416, 4.369, 15.294], [7.594, 9.648, 12.746], [7.378, 7.059, 14.901], [5.807, 2.387, 13.204], [9.664, 10.682, 14.783], [8.846, 0.48, 10.145], [10.077, 4.517, 14.266], [6.697, 1.452, 17.892], [10.282, 9.926, 16.96], [10.107, 7.119, 13.381], [0.866, 7.223, 15.202], [3.714, 1.298, 12.826]]}, "run_times": ["melt and quench of 2 cells with the learned potential PET-MAD, 64 runs (159 atoms): 3,221 to 5,228 s each on 4 vCPUs (AMD EPYC, Intel Xeon).", "r²SCAN relaxation, 124 runs (159 atoms): 97 to 925 s each on 16 vCPUs (AMD EPYC, Intel Xeon).", "HSE06 single point, 4 runs (159 atoms): 355 to 766 s each on 16 vCPUs (AMD EPYC, Intel Xeon)."]}